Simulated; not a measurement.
{"formula": "La3NbN4", "space_group": "Pmn2_1", "property": "electric field gradients and quadrupole couplings", "method": {"name": "r²SCAN", "program": "dft", "known_error": "In our tests on 74 crystals, none a known magnet or with a U, 83 quadrupole couplings lay typically 10% from the measured ones, but small ones can be far off, and in four salts with nearly degenerate d orbitals Fe's Mössbauer splittings were mostly 1.6 to 3 times too large."}, "notes": ["The gradients are for atoms at rest. Vzz is the tensor's principal value of largest size. A coupling is the size of eQVzz/h, for the isotope's tabulated quadrupole moment Q (Stone, IAEA, INDC(NDS)-0833, 2021). A site's number counts its element's sites in the structure's order.", "The gradients are those of the magnetic state, whose order, uneven filling of the orbitals or slight distortion can give a site a gradient or an asymmetry that the structure's symmetry forbids. Where it makes a site's atoms differ, the largest is given. An NQR line leaves out the hyperfine field of that order, which would split it.", "The remaining notes are on the crystal's structure and ground state.", "r²SCAN can give a metal moments that are too large, or that the real one lacks, and can choose the wrong order."], "caution": "Some of these results are doubtful; see the notes after them.", "structure": {"cell": {"a": 7.882, "b": 7.14, "c": 5.492}, "sites": [["La", "2a", 0, 0.1558, 0], ["La", "4b", 0.2494, 0.3461, 0.4969], ["Nb", "2a", 0, 0.8337, 0.5393], ["N", "2a", 0, 0.1088, 0.4779], ["N", "2a", 0, 0.8314, 0.8916], ["N", "4b", 0.2152, 0.7013, 0.471]], "relaxed_in": "r²SCAN", "starting_structure": "a calculated one from the Alexandria database"}, "values": {"sites": {"La1": {"Vzz_1e21_V_per_m2": 7.89, "asymmetry": 0.08, "isotope": "139La", "quadrupole_coupling_size_MHz": 39.3, "highest_NQR_line_MHz": 8.42}, "La2": {"Vzz_1e21_V_per_m2": -7.75, "asymmetry": 0.95, "isotope": "139La", "quadrupole_coupling_size_MHz": 38.6, "highest_NQR_line_MHz": 7.47}, "Nb": {"Vzz_1e21_V_per_m2": 11.4, "asymmetry": 0.12, "Vzz_axis": "along c (towards a neighbouring N)", "isotope": "93Nb", "quadrupole_coupling_size_MHz": 88.6, "highest_NQR_line_MHz": 14.7}, "N1": {"Vzz_1e21_V_per_m2": -1.76, "asymmetry": 0.49, "isotope": "14N", "quadrupole_coupling_size_MHz": 0.869, "highest_NQR_line_MHz": 0.758}, "N2": {"Vzz_1e21_V_per_m2": -0.31, "asymmetry": 0.38, "isotope": "14N", "quadrupole_coupling_size_MHz": 0.155, "highest_NQR_line_MHz": 0.131}, "N3": {"Vzz_1e21_V_per_m2": 2.1, "asymmetry": 0.52, "isotope": "14N", "quadrupole_coupling_size_MHz": 1.04, "highest_NQR_line_MHz": 0.912}}}, "ground_state": {"method": "r²SCAN", "program": "dft", "energy_above_hull_meV_per_atom": 75, "magnetic_order": "ferromagnetic", "kind_of_order_is_decided_in_this_method": false}, "notes_on_the_results": {"notes": ["Among the atoms of Nb, Vzz lies along 2 different directions.", "By Löwdin's projections, Nb's d orbitals hold 3.56 electrons, and dxy + dx²−y² − (dxz + dyz)/2 − dz² is +0.07, with z along the axis of Vzz. These counts move charge from anions to cations, so they compare only between sites with like neighbours, and to about 0.03 electron. A positive imbalance makes Vzz more positive, but uneven p orbitals, which aren't counted, often outweigh it.", "At La1, La2, N1, N2 and N3, a coarser mesh of k-points may change the gradient by up to a quarter, or by 0.04 × 10²¹ V/m² where it is small.", "Where the asymmetry is near 1, Vzz's sign and axis say little.", "The remaining notes are on the crystal's structure and ground state.", "The magnetic order is undecided, since a rougher run with opposed spins, which are slight within the atomic spheres, ended near or below parallel spins and wasn't followed up."]}, "run_times": {"this_property": ["r²SCAN single point with electric field gradients, 2 runs (16 atoms, spin-polarised): 45 s (300 k-points) and 3.1 min (630 k-points) on 16 vCPUs.", "r²SCAN single point (16 atoms, 300 k-points, spin-polarised): 1.7 min on 16 vCPUs (Intel Xeon).", "Together these used 89 vCPU-minutes."]}}